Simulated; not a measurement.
{"series": "The ions of Mo(C4H6)(CO)ₙ, in the gas", "what_changes": "the number of CO ligands, n", "about": "These values are gathered from the members' own records, and the series may have further members that aren't given here. A pair of members is compared in the methods that have both. The methods disagree on it if two put it in opposite orders, each by more than any stated margin, and it's otherwise too close to tell if one is within that margin. Signs are counted likewise. A percentage is null where the mean size is within the margin. Agreement between methods doesn't show that they're right.", "quantities": [{"quantity": "the vertical ionisation energy, in eV", "methods_and_checks": ["Single points in PySCF, in a triple-zeta basis with diffuse functions (quadruple zeta for CCSD(T)), on ωB97X-D3(BJ) structures, with a shared spin–orbit shift and, unless the value is vertical, zero-point energy. A member may never have been made. The check that follows covers only the members that are marked as within it. On 24 measured vertical ionisation energies of transition metals' compounds (d⁰ and d¹⁰ halides and oxides, metallocenes and two carbonyls), ωB97M-V is off by a mean of 0.22 eV (2.3%), which passes the limit of 5% that was set beforehand, as do its trends."], "members": [{"member": "Mo(C4H6)", "note": "The methods disagree on the spin of Mo(C4H6): the quintet is lower in PBE0-D3(BJ) and r²SCAN-D4, by up to 0.14 eV. The relaxed Mo(C4H6) is taken as the triplet in every method.", "ωB97M-V": 5.99, "PBE0-D3(BJ)": 5.94, "r²SCAN-D4": 5.96, "B2GP-PLYP-D3(BJ)": 6.07, "CCSD(T)": 6.07}, {"member": "Mo(C4H6)(CO)", "ωB97M-V": 6.83, "PBE0-D3(BJ)": 6.83, "r²SCAN-D4": 6.82, "B2GP-PLYP-D3(BJ)": 6.99, "CCSD(T)": 6.97}, {"member": "Mo(C4H6)(CO)2", "ωB97M-V": 7.24, "PBE0-D3(BJ)": 7.33, "r²SCAN-D4": 7.36, "B2GP-PLYP-D3(BJ)": 7.48, "CCSD(T)": 7.4}, {"member": "Mo(C4H6)(CO)3", "ωB97M-V": 7.54, "PBE0-D3(BJ)": 7.74, "r²SCAN-D4": 7.81, "B2GP-PLYP-D3(BJ)": 7.87}, {"member": "Mo(C4H6)(CO)4", "ωB97M-V": 7.49, "PBE0-D3(BJ)": 7.7, "r²SCAN-D4": 7.78, "B2GP-PLYP-D3(BJ)": 7.81}], "agreement": {"margin": 0.05, "all methods": {"on_each_member's_sign": {"agree": 5, "disagree": 0}, "on_each_pair's_order": {"agree": 9, "disagree": 0, "too_close_to_tell": 1}}, "PBE0-D3(BJ) against ωB97M-V": {"on_each_member's_sign": {"agree": 5, "disagree": 0}, "on_each_pair's_order": {"agree": 9, "disagree": 0, "too_close_to_tell": 1}, "mean_difference": 0.09, "mean_absolute_difference_as_percent_of_the_mean_size": 1.6, "mean_absolute_difference_in_changes_between_members_as_percent_of_their_mean_size": 19.1}, "r²SCAN-D4 against ωB97M-V": {"on_each_member's_sign": {"agree": 5, "disagree": 0}, "on_each_pair's_order": {"agree": 9, "disagree": 0, "too_close_to_tell": 1}, "mean_difference": 0.128, "mean_absolute_difference_as_percent_of_the_mean_size": 2.1, "mean_absolute_difference_in_changes_between_members_as_percent_of_their_mean_size": 24.5}, "B2GP-PLYP-D3(BJ) against ωB97M-V": {"on_each_member's_sign": {"agree": 5, "disagree": 0}, "on_each_pair's_order": {"agree": 9, "disagree": 0, "too_close_to_tell": 1}, "mean_difference": 0.226, "mean_absolute_difference_as_percent_of_the_mean_size": 3.2, "mean_absolute_difference_in_changes_between_members_as_percent_of_their_mean_size": 17.6}, "CCSD(T) against ωB97M-V": {"on_each_member's_sign": {"agree": 3, "disagree": 0}, "on_each_pair's_order": {"agree": 3, "disagree": 0}, "mean_difference": 0.127, "mean_absolute_difference_as_percent_of_the_mean_size": 1.9, "mean_absolute_difference_in_changes_between_members_as_percent_of_their_mean_size": 6.4}}}, {"quantity": "the adiabatic ionisation energy, in eV", "methods_and_checks": ["Single points in PySCF, in a triple-zeta basis with diffuse functions (quadruple zeta for CCSD(T)), on ωB97X-D3(BJ) structures, with a shared spin–orbit shift and, unless the value is vertical, zero-point energy. A member may never have been made. Each ion has the lowest form that any start reached. Other isomers weren't searched for, and may lie lower. The check that follows covers only the members that are marked as within it. On 23 measured adiabatic ionisation energies of transition metals' compounds (small oxides, carbonyls, Cp compounds and three monofluorides), ωB97M-V is off by a mean of 0.22 eV (2.9%), which passes the limit of 5% that was set beforehand, as do its trends."], "members": [{"member": "Mo(C4H6)", "note": "The methods disagree on the spin of Mo(C4H6): the quintet is lower in PBE0-D3(BJ) and r²SCAN-D4, by up to 0.14 eV. The relaxed Mo(C4H6) is taken as the triplet in every method.", "ωB97M-V": 5.7, "PBE0-D3(BJ)": 5.69, "r²SCAN-D4": 5.71, "B2GP-PLYP-D3(BJ)": 5.79, "CCSD(T)": 5.79}, {"member": "Mo(C4H6)(CO)", "note": "The quartet of Mo(C4H6)(CO)⁺ lies too close to its doublet to be sure of its spin.", "ωB97M-V": 6.55, "PBE0-D3(BJ)": 6.6, "r²SCAN-D4": 6.65, "B2GP-PLYP-D3(BJ)": 6.75, "CCSD(T)": 6.73}, {"member": "Mo(C4H6)(CO)2", "note": "The quartet of Mo(C4H6)(CO)2⁺ lies too close to its doublet to be sure of its spin.", "ωB97M-V": 6.92, "PBE0-D3(BJ)": 7.12, "r²SCAN-D4": 7.21, "B2GP-PLYP-D3(BJ)": 7.28, "CCSD(T)": 7.17}, {"member": "Mo(C4H6)(CO)3", "ωB97M-V": 7.18, "PBE0-D3(BJ)": 7.47, "r²SCAN-D4": 7.58, "B2GP-PLYP-D3(BJ)": 7.62}, {"member": "Mo(C4H6)(CO)4", "note": "ωB97M-V lies 0.32 eV outside the other functionals' range for this value, so the main value is unsure. In smaller compounds of transition metals where it did so, CCSD(T) usually lay towards the others.", "ωB97M-V": 7.16, "PBE0-D3(BJ)": 7.48, "r²SCAN-D4": 7.62, "B2GP-PLYP-D3(BJ)": 7.61}], "agreement": {"margin": 0.05, "all methods": {"on_each_member's_sign": {"agree": 5, "disagree": 0}, "on_each_pair's_order": {"agree": 9, "disagree": 0, "too_close_to_tell": 1}}, "PBE0-D3(BJ) against ωB97M-V": {"on_each_member's_sign": {"agree": 5, "disagree": 0}, "on_each_pair's_order": {"agree": 9, "disagree": 0, "too_close_to_tell": 1}, "mean_difference": 0.17, "mean_absolute_difference_as_percent_of_the_mean_size": 2.6, "mean_absolute_difference_in_changes_between_members_as_percent_of_their_mean_size": 25.2}, "r²SCAN-D4 against ωB97M-V": {"on_each_member's_sign": {"agree": 5, "disagree": 0}, "on_each_pair's_order": {"agree": 9, "disagree": 0, "too_close_to_tell": 1}, "mean_difference": 0.252, "mean_absolute_difference_as_percent_of_the_mean_size": 3.8, "mean_absolute_difference_in_changes_between_members_as_percent_of_their_mean_size": 33.6}, "B2GP-PLYP-D3(BJ) against ωB97M-V": {"on_each_member's_sign": {"agree": 5, "disagree": 0}, "on_each_pair's_order": {"agree": 9, "disagree": 0, "too_close_to_tell": 1}, "mean_difference": 0.308, "mean_absolute_difference_as_percent_of_the_mean_size": 4.6, "mean_absolute_difference_in_changes_between_members_as_percent_of_their_mean_size": 26.9}, "CCSD(T) against ωB97M-V": {"on_each_member's_sign": {"agree": 3, "disagree": 0}, "on_each_pair's_order": {"agree": 3, "disagree": 0}, "mean_difference": 0.173, "mean_absolute_difference_as_percent_of_the_mean_size": 2.7, "mean_absolute_difference_in_changes_between_members_as_percent_of_their_mean_size": 13.1}}}, {"quantity": "the adiabatic electron affinity, in eV", "methods_and_checks": ["Single points in PySCF, in a triple-zeta basis with diffuse functions (quadruple zeta for CCSD(T)), on ωB97X-D3(BJ) structures, with a shared spin–orbit shift and, unless the value is vertical, zero-point energy. A member may never have been made. Each ion has the lowest form that any start reached. Other isomers weren't searched for, and may lie lower. The check that follows covers only the members that are marked as within it. On 36 measured adiabatic electron affinities of transition metals' compounds (mostly oxides and carbonyls, with only two halides), ωB97M-V is off by a mean of 0.20 eV (9.8%), which passes the limit of 12% that was set beforehand, as do its trends."], "members": [{"member": "Mo(C4H6)", "note": "The methods disagree on the spin of Mo(C4H6): the quintet is lower in PBE0-D3(BJ) and r²SCAN-D4, by up to 0.14 eV. The relaxed Mo(C4H6) is taken as the triplet in every method. The methods disagree on the spin of Mo(C4H6)⁻: the quartet is lower in PBE0-D3(BJ) and B2GP-PLYP-D3(BJ), by up to 0.22 eV. The relaxed Mo(C4H6)⁻ is taken as the sextet in every method. Its own record has more doubts.", "ωB97M-V": 0.61, "PBE0-D3(BJ)": 0.66, "r²SCAN-D4": 0.75, "CCSD(T)": 0.7}, {"member": "Mo(C4H6)(CO)", "note": "The quartet of Mo(C4H6)(CO)⁻ lies too close to its doublet to be sure of its spin.", "ωB97M-V": 0.7, "PBE0-D3(BJ)": 0.83, "r²SCAN-D4": 0.93, "B2GP-PLYP-D3(BJ)": 0.88, "CCSD(T)": 0.93}, {"member": "Mo(C4H6)(CO)2", "ωB97M-V": 1.33, "PBE0-D3(BJ)": 1.42, "r²SCAN-D4": 1.52, "B2GP-PLYP-D3(BJ)": 1.41, "CCSD(T)": 1.44}, {"member": "Mo(C4H6)(CO)3", "ωB97M-V": 1.59, "PBE0-D3(BJ)": 1.72, "r²SCAN-D4": 1.79, "B2GP-PLYP-D3(BJ)": 1.7}, {"member": "Mo(C4H6)(CO)4", "note": "Mo(C4H6)(CO)4⁻ has 1 stretched or broken Mo–C bond (3.33 Å). So this value isn't comparable with an intact ion's. ", "ωB97M-V": 0.72, "PBE0-D3(BJ)": 1.05, "r²SCAN-D4": 1.23, "B2GP-PLYP-D3(BJ)": 0.96}]}, {"quantity": "the peak of the total cross section for ionisation by electrons, in Å²", "methods_and_checks": ["The binary-encounter-Bethe (BEB) model, on PySCF's Hartree–Fock orbitals with its threshold moved to DFT's ionisation energy, or on G₀W₀'s levels from ωB97X-D3(BJ). Both have core potentials beyond Ne. On 1 measured peak cross section of a transition metal's compound, BEB on Hartree–Fock's levels is off by 0.30 Å² (2.0%), but that is too few to judge."], "members": [{"member": "Mo(C4H6)", "note": "The methods disagree on the spin of Mo(C4H6): the quintet is lower in PBE0-D3(BJ) and r²SCAN-D4, by up to 0.14 eV. The relaxed Mo(C4H6) is taken as the triplet in every method.", "BEB on Hartree–Fock's levels": 17.2, "BEB on G₀W₀'s levels": 20.1}, {"member": "Mo(C4H6)(CO)", "BEB on Hartree–Fock's levels": 19.6, "BEB on G₀W₀'s levels": 21.6}, {"member": "Mo(C4H6)(CO)2", "BEB on Hartree–Fock's levels": 20.6, "BEB on G₀W₀'s levels": 23.7}, {"member": "Mo(C4H6)(CO)3", "BEB on Hartree–Fock's levels": 22.7, "BEB on G₀W₀'s levels": 26.0}, {"member": "Mo(C4H6)(CO)4", "BEB on Hartree–Fock's levels": 24.5, "BEB on G₀W₀'s levels": 28.7}], "agreement": {"BEB on G₀W₀'s levels against BEB on Hartree–Fock's levels": {"on_each_member's_sign": {"agree": 5, "disagree": 0}, "on_each_pair's_order": {"agree": 10, "disagree": 0}, "mean_difference": 3.1, "mean_absolute_difference_as_percent_of_the_mean_size": 14.8, "mean_absolute_difference_in_changes_between_members_as_percent_of_their_mean_size": 27.1}}}, {"quantity": "the mean static electronic polarisability, in Å³", "methods_and_checks": ["ωB97M-V without its VV10 term, in PySCF, with all electrons in x2c-TZVPPall and diffuse functions. The polarisability is the electronic part alone, from the dipole in small static fields. The check that follows covers only the members that are marked as within it. On 16 measured polarisabilities (of hydrides, halides, three metallocenes and OsO4), ωB97M-V is off by a mean of 0.31 Å³ (3.6%), which passes the limit of 6% that was set beforehand, as do its trends."], "members": [{"member": "Mo(C4H6)", "note": "The methods disagree on the spin of Mo(C4H6): the quintet is lower in PBE0-D3(BJ) and r²SCAN-D4, by up to 0.14 eV. The relaxed Mo(C4H6) is taken as the triplet in every method.", "ωB97M-V": 14.0}, {"member": "Mo(C4H6)(CO)", "ωB97M-V": 15.5}, {"member": "Mo(C4H6)(CO)2", "ωB97M-V": 18.1}, {"member": "Mo(C4H6)(CO)3", "ωB97M-V": 20.9}, {"member": "Mo(C4H6)(CO)4", "ωB97M-V": 22.7}]}]}